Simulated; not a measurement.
{"formula": "La2HgS4", "space_group": "C2/m", "property": "orbital make-up of the electronic states", "method": {"name": "r²SCAN+rVV10, with Löwdin's projections of the states", "program": "our DFT code", "known_error": "In our tests on 61 crystals, our DFT code and VASP agreed within 0.05 eV on a centre and 1 point on a share nine times in ten, but another choice of orbitals often changes a share by 10 to 60% of itself, and typically moves a centre by 0.1 eV, or by 0.3 for an early metal's d and 0.7 for a metal's p."}, "notes": ["Our DFT code projects the states on free atoms' orbitals, made orthogonal by Löwdin's method, and our own script averages over energy, so counts and shares are approximate.", "A shell's centre is the mean energy of the middle 80% of its filled states, over all its element's atoms, and its marks are the means around their 10% and 90% points. Its count includes its share of the bonds, so a formally empty shell has one too.", "The shares of the highest filled and the lowest empty state are means over any states that are degenerate with them. Those within 0.3 eV can differ, since a flatter band nearby can outweigh that state.", "The d shell of La is wide enough to take in part of the neighbours' states, so its weight in the filled states can be too high.", "The f shell of La is empty in the free atom, so its count is mixed in from other states, and its weight in the filled states depends much on the projection.", "r²SCAN puts the empty f levels of La too low, so their share of the lowest empty states can be too high.", "These states are calculated without spin–orbit coupling, which would split Hg 5d.", "The remaining notes are on the crystal's structure and ground state.", "The gap in r²SCAN+rVV10 is typically 20 to 30% too narrow, by our tests."], "caution": "Some of these results are doubtful; see the notes after them.", "values": {"filled_shells": {"La 5d": {"electrons_per_atom": 1.7, "centre_eV": null, "lower_mark_eV": null, "upper_mark_eV": -0.7}, "La 4f": {"electrons_per_atom": 0.2, "centre_eV": -0.94, "lower_mark_eV": -4.0, "upper_mark_eV": -0.2}, "Hg 5d": {"electrons_per_atom": 9.9, "centre_eV": -6.39, "lower_mark_eV": -6.8, "upper_mark_eV": -5.6}, "S 3p": {"electrons_per_atom": 4.8, "centre_eV": -1.53, "lower_mark_eV": -3.7, "upper_mark_eV": -0.3}}, "shares_within_0.3_eV_of_the_valence_band_top_percent": {"S 3p": 86, "La 5d": 6, "La 4f": 4, "Hg 5d": 1, "the rest": 3}, "shares_within_0.3_eV_of_the_conduction_band_bottom_percent": {"La 5d": 27, "S 3p": 19, "La 4f": 10, "Hg 5d": 3, "the rest": 41}, "shares_of_the_highest_filled_state_percent": {"S 3p": 87, "La 4f": 5, "La 5d": 4, "the rest": 3}, "shares_of_the_lowest_empty_state_percent": {"La 5d": 26, "S 3p": 19, "La 4f": 7, "Hg 5d": 3, "the rest": 44}}, "structure": {"cell": {"a": 16.833, "b": 4.456, "c": 12.308, "beta": 120.86}, "sites": [["La", "4i", 0.1215, 0, 0.4545], ["La", "4i", 0.3345, 0, 0.2007], ["Hg", "4i", 0.3797, 0, 0.8313], ["S", "4i", 0.0776, 0, 0.6494], ["S", "4i", 0.263, 0, 0.379], ["S", "4i", 0.3006, 0, 0.9407], ["S", "4i", 0.4647, 0, 0.7311]], "relaxed_in": "r²SCAN+rVV10", "starting_structure": "a calculated one from the Alexandria database"}, "ground_state": {"method": "r²SCAN+rVV10", "program": "our DFT code", "energy_above_hull_meV_per_atom": 40, "magnetic_order": "none"}, "notes_on_the_results": {"notes": ["Part of La 5d lies far down, among the s bands, which pull its lower mark down to −11.2 eV, and can pull its centre too, which comes out at −2.98 eV, so neither is given as a value.", "Energies are from the valence-band top, and states are counted down to −12 eV, or −17 for La 5d, Hg 5d and S 3p. A shell may have gaps between its marks, so its centre is a mean and needn't be a level. Weight in a distant band can pull a mark far out, and the centre too.", "The rest of the states lies in shells that aren't named, such as most elements' outer s, or in no orbital, as between the atoms. At the conduction-band bottom it is so large that the named shells are a poor description. Most metals' empty p shells aren't projected on, so their neighbours' counts and shares take in part of that weight."]}, "run_times": {"this_property": ["Our DFT code, r²SCAN+rVV10 single point with density of states (14 atoms, 6×6×6 k-mesh, 13×13×13 k-mesh for the density of states): 70 s on 16 vCPUs (AMD EPYC)."]}}